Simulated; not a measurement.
{"formula": "YAgP2S6", "space_group": "P-31c", "property": "large polarons", "method": {"name": "r²SCAN+rVV10, by Fröhlich's model and Feynman's solution of it, from the band masses, the Born charges and the vibrations at Γ, with the response to a field in r²SCAN", "program": "dft", "known_error": "In our tests on six simple semiconductors and halides, the electrons' coupling lay within 20% of the value that follows from measurements in five (listed by Devreese, arXiv:cond-mat/0004497) and was half of it in CuCl (whose measured phonon we took from memory), and holes, edges of d or f bands and compounds of Pb, Bi or Po weren't tested."}, "notes": ["Masses are in electron masses, at the polar phonons' energy from each band edge, and α is the Fröhlich coupling. The model leaves out short-range forces, which can trap a carrier whatever its α.", "Here k is in the reciprocal vectors of the cell that is given.", "The remaining notes are on the crystal's structure and ground state.", "r²SCAN+rVV10 puts Cu's and Ag's filled d levels too high, so such a compound's gap is typically 0.6 to 1.1 eV too narrow, and can close."], "caution": "Some of these results are doubtful; see the notes after them.", "structure": {"cell": {"a": 6.312, "c": 13.005}, "sites": [["Ag", "2c", "1/3", "2/3", 0.25], ["Y", "2a", 0, 0, 0.25], ["P", "4f", "1/3", "2/3", 0.664], ["S", "12i", 0.0289, 0.3555, 0.6193]], "relaxed_in": "r²SCAN+rVV10", "starting_structure": "a guess, made by putting other elements into another crystal's structure, and relaxing or resizing it with learned potentials"}, "values": {"electron_frohlich_coupling": null, "electron_polaron_binding_meV": null, "electron_polaron_mass_m_e": null, "hole_frohlich_coupling": null, "hole_polaron_binding_meV": null, "hole_polaron_mass_m_e": null, "mean_longitudinal_polar_phonon_meV": null}, "ground_state": {"method": "r²SCAN+rVV10", "program": "dft", "energy_above_hull_meV_per_atom": 3, "magnetic_order": "none"}, "notes_on_the_results": {"notes": ["A polar vibration is so soft that the coupling depends on small errors in the forces. The lowest polar one lies at 14 cm⁻¹, and its kinetic energy is 61% Ag, 18% Y and 18% S. Adding (2.5 meV)² to the square of each vibration's energy changes the coupling by more than our limit of 8%.", "ε∞ is 5.54 and ε₀ is 9.38, and 1/ε∞ − 1/ε₀, as a mean over directions, is 0.0711. The longitudinal polar modes that screen most lie between 6 and 74 meV. One mean stands for them only roughly. Of all this, only ε∞ counts as a value.", "Electrons, at a point near k = (0.64, −0.29, 0.11): the conductivity mass is 1.4, and α uses ⟨√m⟩² = 2.0, over 2 bands. Summed over the polar modes, α is 2.80, and with a mean phonon of 21 meV the length √(ħ/2mω) is 9.7 Å. The polaron is bound by 60.2 meV, and its mass is 2.8. With the band's anisotropy, the coupling is taken to add to the polaron's mass as α = 3.38 would in a round band. The bands' mixing, which is left out, would make the polaron heavier. By direction and band, the masses run from about 0.72 to 37 or more, so one mass stands for them only roughly. None of these numbers for the electrons counts as a value, since they rest on that soft vibration.", "Holes, at a point near k = (0.22, 0.22, 0.15): the conductivity mass is 1.7, and α uses ⟨√m⟩² = 1.7. Summed over the polar modes, α is 2.58, and with a mean phonon of 22 meV the length √(ħ/2mω) is 9.9 Å. The polaron is bound by 59.9 meV, and its mass is 2.9. None of these numbers for the holes counts as a value, since they rest on that soft vibration.", "The lowest vibration at Γ, at 14 cm⁻¹, is too near zero to tell whether the crystal would distort."]}, "run_times": {"this_property": ["r²SCAN+rVV10 finite-difference Γ-point phonons with their ground state (20 atoms, 48 k-points): 64 s on 16 vCPUs (AMD EPYC).", "r²SCAN DFPT permittivity and Born charges with their ground state (20 atoms, 48 k-points, further k-points of its own for the field's response): 25 s on 16 vCPUs (AMD EPYC).", "r²SCAN+rVV10 single point with band energies, 2 runs (20 atoms, 32 k-points, bands at 197 k-points): 16 to 18 s each on 16 vCPUs (AMD EPYC).", "r²SCAN+rVV10 single point with band energies (20 atoms, 32 k-points, bands at 1 k-point): 7 s on 4 vCPUs (AMD EPYC).", "Together these used 33 vCPU-minutes."]}}